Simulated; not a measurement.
{"formula": "Co2(SeO3)F2", "space_group": "Pnma", "property": "phonon spectrum", "method": {"name": "harmonic phonons by finite displacements in r²SCAN+U", "program": "The DFT code for the forces and phonopy 4.13 for the interpolation, with our own scripts for the force constants and sums", "known_error": "In our tests of r²SCAN on magnetic insulators, mostly with a U, the highest optical frequency at Γ, without any longitudinal shift, was typically 1% from the measured one and at worst 35% (17 crystals), and the entropy, which lacks the spins' part, up to 22% too low (4)."}, "notes": ["The force constants are from frozen waves at 8 distinct wavevectors, on a superlattice that is at least 10 Å across.", "The LO–TO splitting is from Born charges and ε∞ found by perturbation theory with PBEsol+U, on the crystal as relaxed in PBEsol+U, with a U of 3.32 eV on Co, so the longitudinal modes and the highest frequency are less sure than the rest.", "The sums over the modes are given whether or not the crystal survives to each temperature, and leave out anharmonicity, thermal expansion and the spins' part.", "An instability between the calculated wavevectors could be missed, as could a weak one to a uniform strain.", "The Debye temperature is that of a Debye spectrum with the same mean frequency, and can lie far from the usual one, which rests on the sound waves.", "The dispersion's lines are in the reciprocal axes of the conventional cell, and run from Γ up to the wave that doubles the primitive cell. A point with * is interpolated, which is least sure for the lowest branches, and can make a real mode imaginary. At ζ = 0 the longitudinal modes have their shift for that direction. Only the lowest and the highest modes are listed, and … stands for the rest.", "Wavevectors q are in the reciprocal axes of the conventional cell.", "The remaining notes are on the crystal's structure and ground state.", "In our tests on oxides, the gap in r²SCAN with a U missed measured ones by 0.5 eV on average, and was about as often too wide as too narrow.", "r²SCAN+U can choose the wrong magnetic order, or give one to a crystal that really has none."], "values": {"has_imaginary_modes": false, "highest_frequency_cm-1": 832, "optical_frequencies_at_gamma_cm-1": [74, 91, 104, 108, 115, 117, 122, 126, 131, 131, 132, 136, 143, 144, 147, 148, 148, 165, 167, 167, 172, 174, 181, 181, 182, 188, 189, 190, 195, 199, 216, 222, 225, 230, 232, 234, 239, 241, 245, 247, 248, 255, 255, 256, 275, 277, 278, 283, 287, 290, 299, 304, 308, 309, 313, 316, 322, 332, 338, 354, 358, 366, 368, 372, 373, 383, 390, 402, 414, 417, 420, 422, 430, 482, 491, 493, 493, 503, 517, 529, 530, 641, 645, 669, 688, 693, 694, 772, 796, 797, 811, 820, 832], "frequencies_at_zone_boundary_cm-1": {"q = (0, 1/2, 0)": [47, 47, 51, 51, 94, 94, 109, 109, 120, 120, 133, 133, 135, 135, 140, 140, 145, 145, 147, 147, 154, 154, 180, 180, 182, 182, 188, 188, 191, 191, 195, 195, 200, 200, 210, 210, 225, 225, 238, 238, 241, 241, 251, 251, 260, 260, 276, 276, 283, 283, 290, 290, 290, 290, 304, 304, 320, 320, 322, 322, 329, 329, 358, 358, 369, 369, 383, 383, 393, 393, 400, 400, 422, 422, 427, 427, 486, 486, 494, 494, 518, 518, 525, 525, 643, 643, 673, 673, 731, 731, 790, 790, 816, 816, 821, 821], "q = (1/2, 0, 0)": [63, 63, 64, 64, 102, 102, 104, 104, 109, 109, 124, 124, 128, 128, 140, 140, 156, 156, 156, 156, 164, 164, 173, 173, 179, 179, 186, 186, 195, 195, 201, 201, 212, 212, 223, 223, 226, 226, 229, 229, 244, 244, 245, 245, 252, 252, 272, 272, 274, 274, 286, 286, 288, 288, 292, 292, 318, 318, 318, 318, 336, 336, 353, 353, 367, 367, 377, 377, 394, 394, 412, 412, 422, 422, 425, 425, 488, 488, 494, 494, 512, 512, 537, 537, 661, 661, 691, 691, 698, 698, 790, 790, 802, 802, 830, 830], "q = (1/2, 1/2, 0)": [77, 77, 77, 77, 87, 87, 87, 87, 124, 124, 124, 124, 143, 143, 143, 143, 152, 152, 152, 152, 167, 167, 167, 167, 184, 184, 184, 184, 195, 195, 195, 195, 213, 213, 213, 213, 223, 223, 223, 223, 246, 246, 246, 246, 269, 269, 269, 269, 274, 274, 274, 274, 294, 294, 294, 294, 319, 319, 319, 319, 346, 346, 346, 346, 367, 367, 367, 367, 398, 398, 398, 398, 431, 431, 431, 431, 489, 489, 489, 489, 524, 524, 524, 524, 665, 665, 665, 665, 749, 749, 749, 749, 823, 823, 823, 823], "q = (0, 0, 1/2)": [79, 79, 82, 82, 90, 90, 108, 108, 119, 119, 124, 124, 128, 128, 135, 135, 140, 140, 146, 146, 151, 151, 160, 160, 174, 174, 188, 188, 192, 192, 207, 207, 211, 211, 218, 218, 228, 228, 228, 228, 235, 235, 245, 245, 262, 262, 272, 272, 278, 278, 285, 285, 286, 286, 291, 291, 315, 315, 332, 332, 345, 345, 362, 362, 366, 366, 382, 382, 395, 395, 405, 405, 423, 423, 434, 434, 482, 482, 500, 500, 511, 511, 540, 540, 656, 656, 681, 681, 690, 690, 781, 781, 797, 797, 826, 826], "q = (0, 1/2, 1/2)": [80, 80, 86, 86, 98, 98, 99, 99, 119, 119, 125, 125, 127, 127, 142, 142, 144, 144, 149, 149, 162, 162, 163, 163, 170, 170, 181, 181, 188, 188, 193, 193, 208, 208, 215, 215, 229, 229, 236, 236, 245, 245, 250, 250, 255, 255, 265, 265, 279, 279, 280, 280, 287, 287, 290, 290, 328, 328, 333, 333, 336, 336, 356, 356, 367, 367, 383, 383, 396, 396, 414, 414, 421, 421, 429, 429, 483, 483, 494, 494, 526, 526, 529, 529, 657, 657, 667, 667, 737, 737, 740, 740, 814, 814, 821, 821], "q = (1/2, 1/2, 1/2)": [87, 87, 87, 87, 98, 98, 98, 98, 121, 121, 121, 121, 142, 142, 142, 142, 152, 152, 152, 152, 160, 160, 160, 160, 177, 177, 177, 177, 195, 195, 195, 195, 211, 211, 211, 211, 228, 228, 228, 228, 242, 242, 242, 242, 260, 260, 260, 260, 277, 277, 277, 277, 295, 295, 295, 295, 329, 329, 329, 329, 348, 348, 348, 348, 372, 372, 372, 372, 397, 397, 397, 397, 432, 432, 432, 432, 490, 490, 490, 490, 525, 525, 525, 525, 663, 663, 663, 663, 737, 737, 737, 737, 818, 818, 818, 818], "q = (1/2, 0, 1/2)": [88, 88, 91, 91, 95, 95, 108, 108, 111, 111, 122, 122, 124, 124, 135, 135, 151, 151, 152, 152, 162, 162, 163, 163, 173, 173, 186, 186, 197, 197, 206, 206, 207, 207, 212, 212, 232, 232, 234, 234, 235, 235, 240, 240, 249, 249, 269, 269, 273, 273, 280, 280, 297, 297, 299, 299, 309, 309, 334, 334, 340, 340, 362, 362, 377, 377, 379, 379, 384, 384, 402, 402, 424, 424, 437, 437, 485, 485, 501, 501, 509, 509, 534, 534, 664, 664, 676, 676, 690, 690, 779, 779, 797, 797, 827, 827]}, "dispersion_cm-1": {"(ζ, 0, 0)": {"ζ = 0": [0, 0, 0, 74, 91, 104, 108, 115, 119, 122, 126, 131, 131, 132, 136, 143, 144, "…", 797, 811, 811, 820, 832], "ζ = 1/4*": [32, 35, 59, 75, 97, 98, 102, 109, 112, 117, 124, 124, 135, 136, 137, "…", 798, 805, 807, 825, 832], "ζ = 1/2": [63, 63, 64, 64, 102, 102, 104, 104, 109, 109, 124, 124, 127, 127, 141, 141, 156, 156, 156, 156, 164, 164, 173, 173, 179, 179, 186, 186, 195, 195, "…", 691, 691, 698, 698, 790, 790, 802, 802, 830, 830]}, "(0, ζ, 0)": {"ζ = 0": [0, 0, 0, 74, 91, 104, 108, 115, 117, 122, 126, 131, 131, 132, 136, 143, 144, "…", 796, 797, 811, 820, 832], "ζ = 1/4*": [24, 26, 50, 66, 76, 106, 110, 116, 116, 124, 127, 129, 132, 135, 142, "…", 795, 808, 813, 819, 829], "ζ = 1/2": [47, 47, 51, 51, 94, 94, 109, 109, 120, 120, 133, 133, 135, 135, 140, 140, 145, 145, 147, 147, 154, 154, 180, 180, 182, 182, 188, 188, 191, 191, "…", 673, 673, 731, 731, 790, 790, 816, 816, 821, 821]}, "(0, 0, ζ)": {"ζ = 0": [0, 0, 0, 74, 91, 105, 108, 115, 117, 122, 126, 131, 131, 132, 136, 143, 144, "…", 796, 803, 811, 820, 832], "ζ = 1/4*": [42, 44, 66, 93, 96, 100, 102, 110, 113, 117, 123, 126, 128, 135, 135, "…", 795, 799, 801, 822, 830], "ζ = 1/2": [79, 79, 82, 82, 90, 90, 108, 108, 119, 119, 124, 124, 128, 128, 135, 135, 141, 141, 146, 146, 151, 151, 160, 160, 174, 174, 188, 188, 192, 192, "…", 681, 681, 690, 690, 781, 781, 797, 797, 826, 826]}}, "density_of_states": {"bin_width_cm-1": 50, "percent_of_modes": [1, 6, 13, 13, 13, 12, 7, 9, 6, 4, 4, 0, 0, 4, 2, 2, 4]}, "mean_frequency_cm-1": 323, "mean_frequency_by_element_cm-1": {"Co": 208, "Se": 263, "O": 448, "F": 280}, "debye_temperature_of_the_mean_frequency_K": 619, "widest_gap_cm-1": 89, "branch_groups": [{"branches": 76, "range_cm-1": [0, 437], "kinetic_energy_percent": {"Co": 31, "F": 31, "O": 25, "Se": 13}}, {"branches": 8, "range_cm-1": [482, 552], "kinetic_energy_percent": {"O": 86}}, {"branches": 12, "range_cm-1": [641, 832], "kinetic_energy_percent": {"O": 85, "Se": 14}}], "zero_point_energy_meV_per_atom": 60.0, "vibrational_free_energy_meV_per_atom": {"50 K": 60, "100 K": 58, "200 K": 48, "298 K": 30, "600 K": -64, "1000 K": -244}, "vibrational_entropy_J_per_K_mol_atoms": {"50 K": 1.2, "100 K": 5.3, "200 K": 14.2, "298 K": 21.5, "600 K": 36.8, "1000 K": 49.1}, "isochoric_heat_capacity_J_per_K_mol_atoms": {"50 K": 3.1, "100 K": 9.1, "200 K": 16.5, "298 K": 20.0, "600 K": 23.4, "1000 K": 24.3}, "isochoric_specific_heat_at_298_K_J_per_g_K": 0.564, "mean_on_site_force_constant_N_per_m": {"Co": 179, "Se": 536, "O": 236, "F": 101}, "rms_displacement_along_one_axis_at_298_K_Å": {"Co": 0.079, "Se": 0.075, "O": 0.094, "F": 0.101}, "rms_displacement_along_one_axis_at_0_K_Å": {"Co": 0.041, "Se": 0.037, "O": 0.058, "F": 0.062}, "rms_displacement_by_axis_at_298_K_Å": {"Co": {"a": 0.077, "b": 0.079, "c": 0.08}, "Se": {"a": 0.078, "b": 0.069, "c": 0.078}, "O": {"a": 0.102, "b": 0.078, "c": 0.1}, "F": {"a": 0.083, "b": 0.121, "c": 0.096}}}, "structure": {"cell": {"a": 7.299, "b": 10, "c": 5.337}, "sites": [["Co", "8d", 0.0927, 0.0651, 0.2469], ["Se", "4c", 0.3162, 0.25, 0.6476], ["O", "4c", 0.164, 0.25, 0.3964], ["O", "8d", 0.0423, 0.6204, 0.0742], ["F", "8d", 0.1584, 0.5456, 0.5739]], "relaxed_in": "r²SCAN+U (U = 2.3 eV on Co)", "starting_structure": "a measured one from the Crystallography Open Database"}, "ground_state": {"method": "r²SCAN+U", "program": "dft", "energy_above_hull_meV_per_atom": 0, "magnetic_order": "antiferromagnetic"}, "notes_on_the_results": {"notes": ["The optical frequencies at Γ are without the shift of the longitudinal modes, which takes none above the highest.", "The zone's boundary is listed only where a wave doubles the cell. The softest mode there has 45% of its kinetic energy on Co, 26% on Se, 16% on O and 13% on F, and moves the atoms mostly along c.", "The forces are those of its calculated antiferromagnetic order at 0 K."]}, "run_times": {"this_property": ["r²SCAN+U single point (32 atoms, 32 k-points, spin-polarised): 2.1 min on 4 vCPUs (AMD EPYC).", "r²SCAN+U single point, 114 runs (spin-polarised): from 42 s (32 atoms, 32 k-points) to 3.0 min (64 atoms, 16 k-points) on 16 vCPUs, summing to 3.1 h.", "PBEsol+U single point, 2 runs (32 atoms, 36 k-points, spin-polarised): 57 to 66 s each on 4 vCPUs (AMD EPYC).", "PBEsol+U single point (32 atoms, 96 k-points, spin-polarised): 41 s on 16 vCPUs (AMD EPYC).", "PBEsol+U search for the lowest filling of the orbitals (32 atoms, 8 k-points, spin-polarised, light settings): 4.6 min on 4 vCPUs (AMD EPYC).", "PBEsol+U relaxation (32 atoms, 36 k-points, spin-polarised, 7 steps): 57 s on 16 vCPUs (AMD EPYC).", "PBEsol+U single point with band energies, 2 runs (32 atoms, 96 k-points, spin-polarised): 43 s (bands at 11 k-points) and 71 s (bands at 55 k-points) on 16 vCPUs (AMD EPYC).", "PBEsol+U DFPT permittivity and Born charges with their ground state (32 atoms, 36 k-points, spin-polarised): 20 min on 16 vCPUs (AMD EPYC).", "phonopy, phonon spectrum and thermal properties from given force constants (32 atoms): 6 s on 4 vCPUs (AMD EPYC).", "phonopy, phonon density of states from given force constants (32 atoms): 3 s on 4 vCPUs (AMD EPYC).", "phonopy, phonon dispersion from given force constants (32 atoms): 2 s on 4 vCPUs (AMD EPYC).", "Together these used 56 vCPU-hours."]}}